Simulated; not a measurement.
{"property": "binding of a point defect to a dislocation", "host": "AlSb", "host_structure": "zinc-blende", "dislocation": "30° Shockley partial", "burgers_vector": "1/6⟨112⟩, 2.52 Å long", "line": "⟨110⟩", "glide_plane": "{111}", "core": "Al core", "form": "glide set, with its core atoms paired along the line", "defect": "Ti in place of Al", "series": ["Substitutes for Al, and its vacancy, at the 30° Shockley partial (Al core) in AlSb, by defect", "Ti in place of Al at the dislocations of AlSb, by dislocation"], "definition": "The defect's energy in the perfect crystal less that at its best place found at the core, each over the same cell without it, so that a positive value means attraction. The defect is defined by the atoms added and removed, and may take any shape. The main value has the Fermi level at the middle of each method's own gap, and on each side the charge that HSE06 makes stable there, among those found. The cores' own bands keep their filling.", "cell": "A periodic cell of 576 atoms, 17.5 Å long along the line, has two straight dislocations of opposite sign, joined by a ribbon of intrinsic stacking fault. Each lies 21 Å from the nearest other, and the cell was strained to cancel its mean stress, except along the line. The two cores are chemically unlike, and can carry opposite charges, which shifts each one's electrostatic potential. One dislocation takes the defect.", "method": "Plane-wave PAW DFT in our DFT code, at 0 K, with no vibrations or spin–orbit coupling. Every run has a cutoff of 330 eV (the middle of its fade, and below the program's default for many elements), with our DFT code's larger frozen core for Sb, and Gaussian smearing of 0.01 eV. r²SCAN relaxed the structures, at its own lattice. The values in HSE06 and a dielectric-dependent r²SCAN hybrid (9.7% exact exchange, which is 1/ε∞ in r²SCAN) are single points on those. Each supercell's energy follows our DFT code's search for lower electronic states, magnetic ones included. The reference is a perfect supercell of 576 atoms with the same length along the line. Forces are under 0.02 eV/Å, at the k-point (¼, ¼, ¼). Charged cells have Kumagai and Oba's correction, with r²SCAN's static permittivity (a mean of 11.6), and the two cells are aligned by the potential at the atoms farthest from the cores. A charge counts only where our own test finds its carriers bound to the defect, and not spread through the cell or along a core. A carrier that only a hybrid's own relaxation would trap is missed.", "search": "At the core the learned potential PET-MAD made 62 relaxations, from unlike sites and from random leaps. At each charge of the main search another learned potential relaxed 42 starts. DFT relaxed 14 structures: the lowest of those and some sites picked for their strain or bonding, and at other charges its own lowest. The perfect crystal was searched likewise, with 6 in DFT.", "known_errors": "This kind of calculation missed its small check against measurements. In Si, r²SCAN binds neutral O 44% and neutral B 90% more strongly than measured, and neutral Au 53% more weakly, though measurements average over sites. A weaker check of sites, mostly against images of nitride alloys, passed with 9 of 10: in eight cases in GaN, AlN and diamond (four from one experiment) r²SCAN puts the solute on the observed side of the core, as its size alone would, and in GaN it picks the dislocation that gathers more Al, but not the one that gathers more Mg. Binding energies in other hosts, and the charge levels, are unchecked. In 15 repeats, a cell with 1.8 times the atoms changed r²SCAN's binding by 0.025 eV (3%) on average, and by up to 0.08 eV (20%) for a charged dopant in GaAs. In 5, a longer line changed it by 0.016 eV (1%) on average. In 29 random cases, two searches from different seeds, one twice as wide and neither with exchanges of atoms, gave main values within 0.05 eV in 25. For a vacancy and an interstitial in SiC they differed by 0.6 and 0.7 eV (19 and 66%). In 6 cases the energy at some charge differed by over 0.1 eV, so the other charges and the levels are less sure. On 67 bindings in 14 semiconductors, r²SCAN in VASP differed by 0.024 eV (2%) on average, and at most by 0.18 eV (43%), for Cu in InP. That leaves out five in which VASP ended in another spin state, and those in which it gave no value. In 58 tests of r²SCAN, PBEsol and RPBE on small cells, these settings gave forces within 0.5% of those at 600 eV with the default cores.", "charge": {"at_the_core": 0, "in_the_perfect_crystal": 0}, "binding_energy_eV": {"r²SCAN": 0.34, "HSE06": 0.35, "dielectric-dependent r²SCAN hybrid": 0.36}, "by_charge": {"+2": {"r²SCAN at the core": "leaves holes in a band", "r²SCAN in the perfect crystal": "not calculated"}, "+1": {"r²SCAN at the core": "4 Sb at 2.68–2.71 Å, 0.0 μB", "r²SCAN in the perfect crystal": "4 Sb at 2.70 Å, 0.0 μB", "binding_eV": {"r²SCAN": 0.46, "HSE06": 0.44}}, "0": {"r²SCAN at the core": "4 Sb at 2.74–2.79 Å, 1.0 μB", "r²SCAN in the perfect crystal": "4 Sb at 2.73 Å, 1.0 μB", "binding_eV": {"r²SCAN": 0.34, "HSE06": 0.35}}, "−1": {"r²SCAN at the core": "4 Sb at 2.78–2.81 Å, 2.0 μB", "r²SCAN in the perfect crystal": "4 Sb at 2.75 Å, 2.0 μB"}}, "charge_levels": {"about": "Transitions between the charges that count, in eV above the perfect crystal's valence edge, so with no shallow, hydrogen-like ones. HSE06 has only the charges that r²SCAN makes stable, or nearly so, in or near its gap, at the core or in the crystal. The core's are given only within the window in which the clean core stays neutral, as judged by the clean array's bands and by opening a bond to trap two carriers.", "r²SCAN": {"crystal's_gap": 1.52, "in_the_perfect_crystal": {"+1/0": 0.21, "0/−1": 0.82}, "window": [0.14, 1.0], "at_the_core": {"+1/0": 0.33}, "binding_eV_with_the_Fermi_level_at_the_window's_ends": [0.46]}, "HSE06": {"crystal's_gap": 1.79, "in_the_perfect_crystal": {"+1/0": 0.06, "0/−1": 0.9}, "window": [0.28, 1.35], "at_the_core": {"0/−1": 1.04}, "binding_eV_with_the_Fermi_level_at_the_window's_ends": [0.35]}}, "by_place": {"about": "r²SCAN's binding at each unlike place that it relaxed, with the charge 0 there and in the perfect crystal.", "columns": ["x from the core's middle (Å)", "y", "the clean site's volume (% over the crystal's)", "nearest atoms", "binding (eV)"], "rows": [[2.0, -3.2, 4.5, "4 Sb at 2.74–2.79 Å", 0.34], [2.0, -3.2, 3.5, "4 Sb at 2.73–2.79 Å", 0.31], [3.4, 0.3, 1.2, "4 Sb at 2.72–2.77 Å", 0.29], [3.2, 0.2, -3.8, "4 Sb + 1 Al at 2.71–3.16 Å", 0.29], [-0.9, 3.6, -4.9, "4 Sb + 2 Al at 2.68–3.32 Å", 0.13], [-10.7, -10.4, 0.1, "4 Sb at 2.73–2.74 Å", 0.0, "between the dislocations"], [-0.6, 0.8, -3.7, "3 Al + 4 Sb at 2.66–3.27 Å", -0.11]]}, "structures_in_r²SCAN": {"about": "Of the main states. Atoms are given in Å from the guest, with z along the line, and at the core y normal to {111}. The crystal's nearest neighbours are 2.68 Å apart. A Löwdin charge depends on its basis, and suits only a comparison of the two places.", "clean_core": {"period_ang": 8.74, "in_8.74_ang_of_line": {"rings_of_3_4_5_or_7_atoms": {"5": 3}, "atoms_without_their_four_usual_neighbours": {"Al bonded to 1 Al and 3 Sb": 2}}, "shortest_and_longest_bonds_ang": {"Al–Sb": [2.63, 2.77], "Al–Al": [2.62, 2.62]}, "least_and_greatest_bond_angle_deg": [86, 129]}, "at_the_core": {"ang_from_the_core's_middle": 3.7, "side": "away from the extra half-plane (stretched)", "clean_site's_Voronoi_volume_percent_over_the_crystal's": 4.5, "clean_site's_neighbours": {"Sb": 4}, "nearest_atoms": "4 Sb at 2.74–2.79 Å", "ang_off_its_site": 0.08, "host_atoms_that_moved_over_0.3_bonds": 0, "Lowdin_charge_e": 0.87, "moment_added_to_the_cell_muB": 1.0, "guest's_Hirshfeld_moment_muB": 1.06, "atoms": ["Ti 0.00 0.00 0.00", "Sb 0.30 2.66 0.59", "Sb 1.43 -0.94 2.17", "Sb 1.34 -1.04 -2.18", "Sb -2.57 -0.91 -0.59", "Al -3.85 -0.05 1.59", "Al 1.61 3.49 -1.63", "Al 0.15 -0.06 4.36", "Al 0.11 -0.09 -4.38", "Al 1.32 -3.63 2.06", "Al 3.90 -0.12 -2.07", "Al -2.54 -3.60 -0.40", "Al 1.32 -3.71 -2.31", "Al -1.88 3.77 1.76", "Al 3.98 -0.11 2.30", "Sb -2.44 -0.87 3.85", "Sb 0.48 2.54 -3.89", "Al 1.74 3.50 2.69", "Al -3.90 -0.03 -2.81"]}, "in_the_perfect_crystal": {"nearest_atoms": "4 Sb at 2.73 Å", "ang_off_its_site": 0.0, "host_atoms_that_moved_over_0.3_bonds": 0, "Lowdin_charge_e": 0.86, "moment_added_to_the_cell_muB": 1.0, "guest's_Hirshfeld_moment_muB": 1.0, "relaxation_volume_from_the_cell's_pressure_ang3": 6.2, "atoms": ["Ti 0.00 0.00 0.00", "Sb 1.31 -0.92 -2.22", "Sb -0.03 2.73 0.00", "Sb -2.58 -0.88 0.00", "Sb 1.30 -0.92 2.22", "Al -2.53 -3.57 0.00", "Al 0.00 0.00 -4.37", "Al 2.52 3.57 0.00", "Al 0.00 0.00 4.37", "Al 1.28 -3.59 -2.20", "Al -3.81 0.01 -2.19", "Al 1.28 -3.59 2.20", "Al 3.81 0.00 -2.20", "Al 3.81 0.00 2.20", "Al -1.27 3.60 -2.19", "Al -1.27 3.60 2.20", "Al -3.82 0.01 2.20"]}}, "run_times": ["r²SCAN relaxation of the host alone in the dipole's cell, with a search for lower electronic states, in our DFT code (576 atoms): 37 s on one H100.", "a search of a defect's sites and shapes, with the learned potential PET-MAD, 2 runs (576 atoms): 166 to 184 s each on 16 vCPUs (AMD EPYC).", "r²SCAN relaxation of the defect in the dipole's cell, with a search for lower electronic states, in our DFT code, 14 runs (576 atoms): 64 to 109 s each on one H100.", "relaxations with a learned potential, and not DFT, 7 runs (576 atoms): 3 to 7 s each on one shared H100.", "HSE06 single point of the defect in the dipole's cell, with a search for lower electronic states, in our DFT code, 3 runs (576 atoms): 98 to 252 s each on one H100.", "HSE06 single point of the host alone in the dipole's cell, with a search for lower electronic states, in our DFT code (576 atoms): 66 s on one H100.", "r²SCAN relaxation of carriers that the clean core traps, in the dipole's cell, with a search for lower electronic states, in our DFT code, 2 runs (576 atoms): 34 to 206 s each on one H100.", "HSE06 single point of carriers that the clean core traps, in the dipole's cell, with a search for lower electronic states, in our DFT code (576 atoms): 61 s on one H100.", "dielectric-dependent r²SCAN hybrid single point of the defect in the dipole's cell, with a search for lower electronic states, in our DFT code (576 atoms): 241 s on one H100.", "dielectric-dependent r²SCAN hybrid single point of the host alone in the dipole's cell, with a search for lower electronic states, in our DFT code (576 atoms): 89 s on one H100.", "r²SCAN relaxation of the host alone in the perfect supercell, with a search for lower electronic states, in our DFT code (576 atoms): 31 s on one H100.", "r²SCAN relaxation of the defect in the perfect supercell, with a search for lower electronic states, in our DFT code, 6 runs (576 atoms): 68 to 118 s each on one H100.", "HSE06 single point of the defect in the perfect supercell, with a search for lower electronic states, in our DFT code, 3 runs (576 atoms): 89 to 673 s each on one H100.", "HSE06 single point of the host alone in the perfect supercell, with a search for lower electronic states, in our DFT code (576 atoms): 67 s on one H100.", "dielectric-dependent r²SCAN hybrid single point of the defect in the perfect supercell, with a search for lower electronic states, in our DFT code (576 atoms): 400 s on one H100.", "dielectric-dependent r²SCAN hybrid single point of the host alone in the perfect supercell, with a search for lower electronic states, in our DFT code (576 atoms): 93 s on one H100."]}